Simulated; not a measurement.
{"formula": "MnAu5", "space_group": "P-62m", "property": "Bader charges", "method": {"name": "r²SCAN, with Bader's analysis of the density", "program": "our DFT code", "known_error": "In our tests on over 100 crystals, our DFT code's and VASP's mean charges of an element differed by 0.01 e in the median, and by about 0.3 e at most, in perchlorates, where our DFT code's match a calculation with all the electrons."}, "notes": ["Sites are numbered by element in the order of the structure's list, and are given only where an element's atoms differ by 0.05 e or more.", "A Bader charge is not an oxidation state: in a salt it's usually smaller, and in an alloy it also counts how the atoms share the space.", "Our own script averages the atoms' charges, and gives any maximum of the density on a bond between two like atoms of a non-metal or metalloid to those atoms.", "Electrons between the atoms, as in an electride, count as an atom's unless the density has a maximum there.", "The values leave out spin–orbit coupling.", "The remaining notes are on the crystal's structure and ground state.", "r²SCAN can give a metal moments that are too large, or that the real one lacks, and can choose the wrong order."], "caution": "The crystal's structure or ground state is in some doubt; see the notes after the results.", "structure": {"cell": {"a": 5.001, "c": 4.78}, "sites": [["Mn", "1a", 0, 0, 0], ["Au", "2c", "1/3", "2/3", 0], ["Au", "3g", 0.3264, 0, 0.5]], "relaxed_in": "r²SCAN", "starting_structure": "a calculated one from the Alexandria database"}, "values": {"mean_charges_e": {"Mn": 1.09, "Au": -0.22}, "charges_of_unlike_sites_e": {"Au1": -0.3, "Au2": -0.17}, "mean_basin_volumes_Å3": {"Mn": 11.2, "Au": 18.5}}, "ground_state": {"method": "r²SCAN", "program": "our DFT code", "energy_above_hull_meV_per_atom": 29, "magnetic_order": "antiferromagnetic"}, "notes_on_the_results": {"notes": ["The remaining notes are on the crystal's structure and ground state.", "Another structure of this formula, one from Alexandria in space group Pmmn, lies 15 meV per atom below the crystal.", "A non-collinear magnetic order, of which none was calculated, is likely to be lower."]}, "run_times": {"this_property": ["Our DFT code, r²SCAN single point with Bader charges (12 atoms, 392 k-points, spin-polarised): 47 s on 16 vCPUs (Intel Xeon)."]}}